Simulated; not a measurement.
{"formula": "Sr2CaBN3", "space_group": "P4/mmm", "property": "infrared spectrum", "method": {"name": "r²SCAN, from the harmonic vibrations at Γ and the Born charges", "program": "dft", "known_error": "In our tests of r²SCAN on 200 measured infrared and Raman lines of 41 crystals, half of the frequencies were within 1.6% and nine in ten within 7%, soft ones worst, but no intensity was compared with a measurement."}, "notes": ["By symmetry, the optical modes are 2A1g + 2Eg, seen in Raman spectra alone; and 4A2u + 4Eu, seen in infrared spectra alone.", "Only a few kinds of bond are examined in naming a mode's motion, so it may also stretch others.", "The lines are at their harmonic, transverse frequencies. Stability away from Γ wasn't calculated. Intensities are areas, averaged over directions and for a mole of the formula as it's written. A relative one has the largest as 100, and is null where symmetry forbids the line. Brackets give the direction of the field that is absorbed. Only the main shares of the kinetic energy are given.", "The remaining notes are on the crystal's structure and ground state.", "The gap in r²SCAN is typically 20 to 30% too narrow, by our tests."], "caution": "Some of these results are doubtful; see the notes after them.", "values": {"infrared_active_lines": 8, "strongest_line_cm-1": 1712, "its_intensity_km_per_mol": 1999, "total_intensity_km_per_mol": 6527, "highest_polar_longitudinal_frequency_cm-1": 1753, "lines": [{"frequency_cm-1": 56, "symmetry": "Eu (⊥ c)", "relative_intensity": 83, "raman_active": false, "kinetic_energy": "N 87%"}, {"frequency_cm-1": 73, "symmetry": "Eg", "relative_intensity": null, "raman_active": true, "kinetic_energy": "Sr 86%"}, {"frequency_cm-1": 105, "symmetry": "A2u (∥ c)", "relative_intensity": 18, "raman_active": false, "kinetic_energy": "Ca 43%, N 42%, B 15%", "motion": "shifts BN₂ groups"}, {"frequency_cm-1": 150, "symmetry": "Eu (⊥ c)", "relative_intensity": 0, "raman_active": false, "kinetic_energy": "Ca 73%, Sr 17%"}, {"frequency_cm-1": 212, "symmetry": "A1g", "relative_intensity": null, "raman_active": true, "kinetic_energy": "Sr 100%"}, {"frequency_cm-1": 236, "symmetry": "A2u (∥ c)", "relative_intensity": 5, "raman_active": false, "kinetic_energy": "Ca 40%, Sr 32%, N 20%"}, {"frequency_cm-1": 258, "symmetry": "Eu (⊥ c)", "relative_intensity": 46, "raman_active": false, "kinetic_energy": "N 61%, B 22%, Sr 17%", "motion": "shifts BN₂ groups"}, {"frequency_cm-1": 261, "symmetry": "Eg", "relative_intensity": null, "raman_active": true, "kinetic_energy": "N 86%", "motion": "turns BN₂ groups"}, {"frequency_cm-1": 507, "symmetry": "A2u (∥ c)", "relative_intensity": 67, "raman_active": false, "kinetic_energy": "N 94%"}, {"frequency_cm-1": 611, "symmetry": "Eu (⊥ c)", "relative_intensity": 7, "raman_active": false, "kinetic_energy": "B 73%, N 27%", "motion": "bends BN₂ groups"}, {"frequency_cm-1": 1024, "symmetry": "A1g", "relative_intensity": null, "raman_active": true, "kinetic_energy": "N 100%", "motion": "stretches B–N symmetrically"}, {"frequency_cm-1": 1712, "symmetry": "A2u (∥ c)", "relative_intensity": 100, "raman_active": false, "kinetic_energy": "B 72%, N 28%", "motion": "stretches B–N antisymmetrically"}]}, "structure": {"cell": {"a": 3.716, "c": 8.379}, "sites": [["Sr", "2g", 0, 0, 0.2849], ["Ca", "1c", 0.5, 0.5, 0], ["B", "1d", 0.5, 0.5, 0.5], ["N", "1a", 0, 0, 0], ["N", "2h", 0.5, 0.5, 0.3392]], "relaxed_in": "r²SCAN", "starting_structure": "a calculated one, made by putting other elements into a structure from the Materials Project or the Crystallography Open Database and relaxing it with the learned potential PET-OMat"}, "ground_state": {"method": "r²SCAN", "program": "dft", "energy_above_hull_meV_per_atom": 18, "magnetic_order": "none"}, "notes_on_the_results": {"notes": ["The second strongest line, at 56 cm⁻¹, is 83% as strong as the strongest, so a small error could make them change places.", "The Born charges, as means over directions and each element's atoms, are 2.34 for Sr, 2.36 for Ca, 0.89 for B and −2.64 for N. A line's dipole needn't follow from the mean Born charges, since their principal values run from −0.29 to 3.25 for B and from −4.03 to −1.78 for N.", "The polar mode at 56 cm⁻¹ is so soft that a small error in the forces would move it far."]}, "run_times": {"this_property": ["r²SCAN DFPT Γ-point phonons, permittivity and Born charges with their ground state (7 atoms, 196 k-points, further k-points of its own for the field's response): 16 s on 16 vCPUs (AMD EPYC).", "r²SCAN DFPT Γ-point phonons with their ground state (7 atoms, 768 k-points): 27 s on 16 vCPUs (AMD EPYC).", "Together these used 11 vCPU-minutes."]}}